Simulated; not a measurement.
{"formula": "Ca4Si2O7F2", "space_group": "P2_1/c", "property": "point defect", "of": {"defect": "Dy on Ca's site", "site": ["Ca", "4e", 0.0296, 0.0847, 0.3159]}, "method": {"name": "HSE06 supercell at one k-point, with the atoms held where r²SCAN left them after a search in PBEsol, and corrected for its size, with the 4f electrons of Dy held in the core, as many as Dy³⁺ has", "program": "VASP 6.6.1, with our DFT code for the band gap and the permittivities, and pydefect 0.10.1 for the correction", "known_error": "This sort of defect wasn't checked systematically, but donors' levels deeper than 0.1 eV were 0.3 eV from measured ones on average, and anion vacancies' 0.5 eV; any level at which the 4f shell of Dy gains or loses an electron is missing, and so is any charge that needs one."}, "notes": ["This Dy has its usual valence at a charge of +1, so at −1 the last electrons may be trapped on the host's atoms beside it. Only the nearest neighbours are listed, so longer bonds may be left out.", "The remaining notes are on the crystal's structure and ground state.", "The gap in r²SCAN is typically 20 to 30% too narrow, by our tests."], "caution": "Some of these results are doubtful; see the notes after them.", "structure": {"cell": {"a": 7.524, "b": 10.527, "c": 10.88, "beta": 109.5}, "sites": [["Ca", "4e", 0.0296, 0.0847, 0.3159], ["Ca", "4e", 0.1639, 0.6326, 0.586], ["Ca", "4e", 0.3298, 0.1351, 0.9239], ["Ca", "4e", 0.4703, 0.5964, 0.2007], ["Si", "4e", 0.227, 0.194, 0.6326], ["Si", "4e", 0.3477, 0.6918, 0.8778], ["O", "4e", 0.0887, 0.2358, 0.4904], ["O", "4e", 0.2184, 0.0467, 0.67], ["O", "4e", 0.2291, 0.2187, 0.2559], ["O", "4e", 0.2209, 0.7195, 0.2599], ["O", "4e", 0.3024, 0.5447, 0.8374], ["O", "4e", 0.3612, 0.7324, 0.0242], ["O", "4e", 0.4363, 0.2292, 0.6209], ["F", "4e", 0.0748, -0.0005, 0.8968], ["F", "4e", 0.4274, 0.505, 0.6003]], "relaxed_in": "r²SCAN", "starting_structure": "a measured one from the Crystallography Open Database"}, "values": {"host_band_gap_eV": 6.45, "stable_charges": null, "transition_levels": [{"charges": "+1/-1", "above_valence_band_eV": null, "below_conduction_band_eV": null}]}, "ground_state": {"method": "r²SCAN", "program": "our DFT code", "energy_above_hull_meV_per_atom": 0, "magnetic_order": "none"}, "notes_on_the_results": {"notes": ["Charges from +1 to −1 were calculated, in a supercell of 120 atoms whose images lie 11.0 Å apart. There, at one mean-value k-point, away from Γ, VASP relaxed 14 defect structures with PBEsol, and then, with r²SCAN, the best at each charge that the defect held. A relaxation stops, often at its first step in the second functional, once it is predicted to gain under 4 meV more in the first or 8 meV in the second, and that gain is counted. One that runs out of steps may have up to 50 meV left. The size correction (after Kumagai and Oba) uses a static permittivity of 7.8 to 9.0 by axis. Of three sites it is on the one that is lowest at a charge of +1, by 0.18 and 0.42 eV in PBEsol. Its other charges were started only there, and on another site its levels may differ. Of the four sites that Ca has, only three were calculated.", "VASP then ran HSE06 on four of the defect's structures and on the perfect cell, with the atoms held. Those are the states that were stable in r²SCAN or might become so, and the hybrid hasn't tested any other charge. The valence-band top is the perfect cell's highest level, moved by r²SCAN's step from its k-point to the true top, and the gap of 6.5 eV is HSE06's by our DFT code.", "As the Fermi level rises through the gap, the defect's charge seems to go from +1 to −1. (+1/−1) isn't settled: at a charge of 0, the study in r²SCAN, with self-interaction taken out, traps its electron, and the hybrid binds it less than that study does, and by under 0.6 eV if at all, on a structure from that study. Whatever that state's energy, the charges +1 and −1 cross 5.74 eV above the valence-band top and 0.71 eV below the conduction-band bottom, so the donor level is at least that deep. The charge of −1 may not be stable at all, since the state at a charge of 0 may lie lower.", "Counting from the valence-band top, the study from r²SCAN's energies, in the same gap, has (+1/0) at 5.60 eV; (0/−1) at 5.75 eV. That study's energy at a charge of 0 isn't plain r²SCAN's, whose self-interaction tends to spread a carrier. The trapped electron's energy is taken from its orbital, as calculated in the same structure without that carrier.", "At a charge of +1, it has 5 O at 2.19 to 2.31 Å and 1 F at 2.30 Å, where Ca had 5 O at 2.28 to 2.41 Å and 1 F at 2.36 Å. At a charge of −1, it has 5 O at 2.18 to 2.28 Å and 1 F at 2.31 Å, where Ca had 5 O at 2.28 to 2.41 Å and 1 F at 2.36 Å, and 2 Si atoms have moved 0.9 Å off their sites.", "With self-interaction taken out, the study in r²SCAN traps an electron 0.86 eV from the conduction-band bottom, at a charge of 0. Methods can differ by half an eV or more on such a carrier, even on one structure.", "The 4f electrons of Dy are held in the core, so any band edge, level or trapping that they would bring is left out. At a charge of −1 the extra electrons spread widely from each of the search's usual starting structures that settled in PBEsol, whose conduction band lies too low. So four distorted starting structures were relaxed again at a k-point where that band lies 0.52 eV higher. The lowest structure that kept those electrons localised was relaxed in r²SCAN at the usual k-point, and kept them there too.", "These further numbers aren't settled. A state at a charge of 0 isn't counted, since a carrier is bound less than in r²SCAN with its self-interaction taken out. If it is counted, then by HSE06's own states, at +1, 0 and −1, the metastable (+1/0) lies 0.26 eV below the conduction-band bottom.", "HSE06 often makes so wide a gap too narrow, by a few tenths of an eV or, in the widest, by over 2 eV, so levels may lie further from one edge or both than is given, and one just inside the true gap may be missed."]}, "run_times": {"this_property": ["Our DFT code, r²SCAN single point (60 atoms, 20 k-points): 13 s on 16 vCPUs (AMD EPYC).", "Our DFT code, HSE06 single point with band energies (60 atoms, 6 k-points, bands at 1 k-point): 3.2 min on 32 vCPUs (AMD EPYC).", "Our DFT code, r²SCAN single point with band energies (60 atoms, 24 k-points, bands at 4 k-points): 23 s on 16 vCPUs (AMD EPYC).", "Our DFT code, r²SCAN DFPT Γ-point phonons, permittivity and Born charges with their ground state (60 atoms, 20 k-points, further k-points of its own for the field's response): 6.3 min on 16 vCPUs (AMD EPYC).", "pydefect, finite-size charge corrections, 23 runs: 2 to 4 s each on 4 vCPUs, summing to 60 s.", "Its runs, timed or not, include those on the perfect crystal, and the semilocal search for the defect's structures."]}}